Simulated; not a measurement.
{"molecule": "WF5(SMe)", "what": "The cross section and rate for the ionisation of pentafluoro(methanethiolato)tungsten by electrons, with its polarisability, in the gas", "formula": "CH3F5SW", "ligands": {"SMe": "methanethiolato"}, "about": "Each species is calculated as one molecule in vacuum, in its lowest form found. Molecules are chosen to fill series, and some have never been made.", "series": ["The ions of WF5X, in the gas"], "method": {"structure": "The lowest form found of the neutral, a singlet, from starts that the learned potential OrbMol-v2 proposed. It was relaxed in ωB97X-D3(BJ), in PySCF.", "cross_section": "The binary-encounter-Bethe (BEB) model of Kim and Rudd (Phys. Rev. A 50, 3954), a formula with no fitted constant, on the binding and kinetic energies of Hartree–Fock orbitals from PySCF 2.15.1. Those are in def2-TZVP. The level with the largest share (96%) of the orbital that ωB97X-D3(BJ)'s ion lacks is moved to ωB97M-V's vertical ionisation energy, as is any that lies above that, and the others keep Hartree–Fock's energies, which are often too deep. The rates depend strongly on those levels, so they're rougher than the peak. It's the total over all the ions that a collision gives, but leaves out excitation followed by autoionisation. Orbitals of like energies are listed together. Atoms beyond Ne have that basis uncontracted, and SBKJC core potentials, after Huo and Kim (Chem. Phys. Lett. 319, 576). Ionisation from those cores is left out.", "on_G₀W₀'s_levels": "The same sum, on ωB97X-D3(BJ)'s orbitals in that basis, with their binding energies from PySCF's G₀W₀ (density-fitted, by analytic continuation), and with no level moved. Each estimates a band of the photoelectron spectrum, without spin–orbit coupling, though beyond about 20 eV a real band often breaks up into satellites. Levels that DFT puts deeper than 40 eV only keep DFT's energies, and are marked so. A level's make-up is Löwdin's, in the free atoms' orbitals.", "dipole_and_polarisability": "ωB97M-V without its VV10 term, in PySCF, with all electrons in x2c-TZVPPall and diffuse functions. The polarisability is the electronic part alone, from the dipole in small static fields."}, "checks_against_measurements": ["On 1 measured peak cross section of a transition metal's compound, BEB on Hartree–Fock's levels is off by 0.30 Å² (2.0%), but that is too few to judge. BEB on G₀W₀'s levels is off by 9.7%.", "The rates, and the cross sections away from the peak, aren't checked.", "On 23 measured first photoelectron bands of transition metals' compounds (mostly closed shells), G₀W₀ is off by a mean of 0.25 eV (2.6%) and at most 0.7 eV, which passes the limit of 5% that was set beforehand. Their deeper levels aren't checked.", "On 16 measured polarisabilities (of hydrides, halides, three metallocenes and OsO4), ωB97M-V is off by a mean of 0.31 Å³ (3.6%), which passes the limit of 6% that was set beforehand, as do its trends. It had no case like this one, so this counts as unchecked."], "vertical_ionisation_energy_eV": {"ωB97M-V": 10.33, "PBE0-D3(BJ)": 10.29, "r²SCAN-D4": 10.18, "B2GP-PLYP-D3(BJ)": 10.38}, "Hartree–Fock_orbitals_[binding_eV,kinetic_eV,electrons]": [[11.2, 27.7, 2, "moved to the ionisation energy"], [12.5, 30.0, 2], [14.9, 33.3, 2], [16.9, 39.1, 2], [17.0, 30.2, 2], [17.4, 86.9, 2], [17.8, 85.1, 4], [18.3, 85.8, 6], [19.1, 83.3, 4], [19.2, 76.0, 2], [19.9, 74.7, 2], [20.4, 70.3, 4], [21.0, 69.8, 2], [21.3, 77.8, 2], [22.1, 78.1, 2], [24.5, 26.4, 2], [29.4, 23.4, 2], [43.1, 108.0, 6], [44.3, 103.5, 4], [61.0, 50.8, 6], [101.6, 37.2, 2], [307.3, 435.9, 2], [716.5, 1013.4, 10]], "BEB_cross_section_Å²": {"12 eV": 0.226, "15 eV": 0.82, "20 eV": 2.37, "30 eV": 6.54, "50 eV": 10.9, "70 eV": 12.6, "100 eV": 13.2, "200 eV": 11.7, "500 eV": 7.54, "1000 eV": 4.76}, "its_peak": {"eV": 102, "Å²": 13.2}, "BEB_rate_coefficient_for_Maxwellian_electrons_m³_per_s": {"kT = 2 eV": {"value": 1.4e-16, "with_the_methods'_highest_and_lowest_ionisation_energies": [1.3e-16, 1.5e-16]}, "kT = 3 eV": {"value": 1.2e-15, "with_the_methods'_highest_and_lowest_ionisation_energies": [1.2e-15, 1.3e-15]}, "kT = 5 eV": {"value": 9.8e-15, "with_the_methods'_highest_and_lowest_ionisation_energies": [9.7e-15, 1e-14]}, "kT = 10 eV": {"value": 6.4e-14, "with_the_methods'_highest_and_lowest_ionisation_energies": [6.4e-14, 6.5e-14]}}, "on_G₀W₀'s_levels": {"G₀W₀_levels_[binding_eV,kinetic_eV,electrons,make-up]": [[10.5, 31.6, 2, "71% S 3p"], [11.5, 33.7, 2, "67% S 3p"], [13.7, 38.9, 2, "39% S 3p, 28% C 2p"], [14.5, 91.1, 2, "99% F 2p"], [14.8, 80.8, 2, "85% F 2p"], [14.9, 91.8, 2, "99% F 2p"], [15.4, 88.0, 4, "98% F 2p"], [15.5, 70.8, 4, "72% F 2p"], [15.8, 35.3, 2, "50% C 2p, 27% H 1s"], [16.3, 76.2, 2, "86% F 2p"], [16.3, 87.1, 2, "95% F 2p"], [16.5, 68.4, 2, "74% F 2p"], [17.1, 66.8, 4, "68% F 2p"], [17.6, 65.7, 2, "68% F 2p, 25% W 5d"], [18.0, 66.7, 2, "72% F 2p, 27% W 5d"], [18.1, 78.3, 2, "77% F 2p"], [18.8, 79.0, 2, "75% F 2p"], [21.3, 27.1, 2, "34% S 3s, 21% C 2s"], [25.2, 23.3, 2, "38% S 3s, 31% C 2s"], [36.4, 109.5, 6, "94% F 2s"], [37.4, 104.2, 4, "84% F 2s"], [54.3, 50.4, 6, "96% W 5p", "DFT's"], [90.2, 37.5, 2, "98% W 5s", "DFT's"], [281.1, 435.5, 2, "99% C 1s", "DFT's"], [674.6, 1012.9, 10, "100% F 1s", "DFT's"]], "BEB_cross_section_Å²": {"12 eV": 0.22, "15 eV": 0.942, "20 eV": 3.68, "30 eV": 8.8, "50 eV": 13.8, "70 eV": 15.6, "100 eV": 16.1, "200 eV": 14.0, "500 eV": 8.91, "1000 eV": 5.59}, "its_peak": {"eV": 96, "Å²": 16.1}, "BEB_rate_coefficient_for_Maxwellian_electrons_m³_per_s": {"kT = 2 eV": 1.6e-16, "kT = 3 eV": 1.6e-15, "kT = 5 eV": 1.3e-14, "kT = 10 eV": 8.5e-14}, "agreement": "Its first level, at 10.52 eV, is 2% above ωB97M-V's vertical ionisation energy. Its peak is 22% above that on Hartree–Fock's levels, and its rate at kT = 3 eV is 32% above theirs."}, "in_ωB97M-V": {"dipole_moment_D": 3.48, "mean_polarisability_Å³": 12.5}, "atoms_in_ωB97X-D3(BJ)_Å": "W 0.000 0.000 0.000; F 1.070 1.394 -0.581; F -0.010 0.733 1.679; F -0.728 -1.549 0.702; F 1.607 -0.953 0.061; F -0.266 -0.589 -1.727; C -2.637 0.813 -1.920; S -2.009 1.123 -0.254; H -1.924 1.171 -2.659; H -2.812 -0.252 -2.059; H -3.575 1.359 -2.013", "run_times": ["ωB97X-D3(BJ) relaxations of a neutral species, with its vibrations, and its single points in four functionals and with spin–orbit coupling, and its ions at that structure, its Hartree–Fock orbitals and its dipole in small fields, in PySCF (11 atoms): 1,348 s on 8 vCPUs (Intel Xeon).", "ωB97X-D3(BJ) single points of a neutral and its cation, with the neutral's Hartree–Fock orbitals and G0W0 levels, in PySCF (11 atoms): 191 s on 8 vCPUs (AMD EPYC)."]}